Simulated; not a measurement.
{"formula": "Ba2CaWO6", "space_group": "C2/m", "property": "infrared spectrum", "method": {"name": "r²SCAN, from the harmonic vibrations at Γ and the Born charges", "program": "dft", "known_error": "In our tests of r²SCAN on 200 measured infrared and Raman lines of 41 crystals, half of the frequencies were within 1.6% and nine in ten within 7%, soft ones worst, but no intensity was compared with a measurement."}, "notes": ["By symmetry, the optical modes are 7Ag + 5Bg, seen in Raman spectra alone; and 6Au + 9Bu, seen in infrared spectra alone.", "Only a few kinds of bond are examined in naming a mode's motion, so it may also stretch others.", "The lines are at their harmonic, transverse frequencies. Stability away from Γ wasn't calculated. Intensities are areas, averaged over directions and for a mole of the formula as it's written. A relative one has the largest as 100, and is null where symmetry forbids the line. Brackets give the direction of the field that is absorbed. Only the main shares of the kinetic energy are given.", "The values leave out spin–orbit coupling.", "The remaining notes are on the crystal's structure and ground state.", "In a wide-gap oxide of Ti, V, Nb, Ta, Mo or W, the gap in r²SCAN is typically 0 to 15% below the measured edge of absorption, by our tests."], "caution": "Some of these results are doubtful; see the notes after them.", "values": {"infrared_active_lines": 15, "strongest_line_cm-1": 255, "its_intensity_km_per_mol": 1405, "total_intensity_km_per_mol": 10433, "highest_polar_longitudinal_frequency_cm-1": 720, "lines": [{"frequency_cm-1": 24, "symmetry": "Bg", "relative_intensity": null, "raman_active": true, "kinetic_energy": "O 99%", "motion": "turns WO₆ groups"}, {"frequency_cm-1": 35, "symmetry": "Bg", "relative_intensity": null, "raman_active": true, "kinetic_energy": "O 100%", "motion": "turns WO₆ groups"}, {"frequency_cm-1": 98, "symmetry": "Ag", "relative_intensity": null, "raman_active": true, "kinetic_energy": "Ba 63%, O 37%"}, {"frequency_cm-1": 99, "symmetry": "Bg", "relative_intensity": null, "raman_active": true, "kinetic_energy": "Ba 99%"}, {"frequency_cm-1": 100, "symmetry": "Ag", "relative_intensity": null, "raman_active": true, "kinetic_energy": "Ba 99%"}, {"frequency_cm-1": 100, "symmetry": "Au (∥ b)", "relative_intensity": 29, "raman_active": false, "kinetic_energy": "Ba 52%, O 24%, W 23%"}, {"frequency_cm-1": 103, "symmetry": "Bu (⊥ b)", "relative_intensity": 27, "raman_active": false, "kinetic_energy": "Ba 52%, W 23%, O 22%"}, {"frequency_cm-1": 112, "symmetry": "Bu (⊥ b)", "relative_intensity": 24, "raman_active": false, "kinetic_energy": "Ba 53%, W 25%, O 20%"}, {"frequency_cm-1": 116, "symmetry": "Ag", "relative_intensity": null, "raman_active": true, "kinetic_energy": "O 62%, Ba 38%", "motion": "turns WO₆ groups"}, {"frequency_cm-1": 197, "symmetry": "Au (∥ b)", "relative_intensity": 0, "raman_active": false, "kinetic_energy": "O 99%", "motion": "bends WO₆ groups"}, {"frequency_cm-1": 204, "symmetry": "Au (∥ b)", "relative_intensity": 5, "raman_active": false, "kinetic_energy": "O 97%", "motion": "bends WO₆ groups"}, {"frequency_cm-1": 222, "symmetry": "Bu (⊥ b)", "relative_intensity": 13, "raman_active": false, "kinetic_energy": "O 92%", "motion": "bends WO₆ groups"}, {"frequency_cm-1": 254, "symmetry": "Au (∥ b)", "relative_intensity": 98, "raman_active": false, "kinetic_energy": "O 49%, Ca 42%"}, {"frequency_cm-1": 255, "symmetry": "Bu (⊥ b)", "relative_intensity": 100, "raman_active": false, "kinetic_energy": "Ca 48%, O 44%"}, {"frequency_cm-1": 255, "symmetry": "Bu (⊥ b)", "relative_intensity": 87, "raman_active": false, "kinetic_energy": "O 49%, Ca 42%"}, {"frequency_cm-1": 301, "symmetry": "Au (∥ b)", "relative_intensity": 14, "raman_active": false, "kinetic_energy": "Ca 46%, W 35%, O 18%"}, {"frequency_cm-1": 305, "symmetry": "Bu (⊥ b)", "relative_intensity": 22, "raman_active": false, "kinetic_energy": "Ca 44%, W 34%, O 22%"}, {"frequency_cm-1": 308, "symmetry": "Bu (⊥ b)", "relative_intensity": 27, "raman_active": false, "kinetic_energy": "Ca 41%, W 34%, O 25%"}, {"frequency_cm-1": 408, "symmetry": "Bg", "relative_intensity": null, "raman_active": true, "kinetic_energy": "O 100%", "motion": "bends WO₆ groups"}, {"frequency_cm-1": 411, "symmetry": "Ag", "relative_intensity": null, "raman_active": true, "kinetic_energy": "O 100%", "motion": "bends WO₆ groups"}, {"frequency_cm-1": 416, "symmetry": "Ag", "relative_intensity": null, "raman_active": true, "kinetic_energy": "O 100%", "motion": "bends WO₆ groups"}, {"frequency_cm-1": 577, "symmetry": "Au (∥ b)", "relative_intensity": 100, "raman_active": false, "kinetic_energy": "O 97%", "motion": "stretches W–O antisymmetrically"}, {"frequency_cm-1": 578, "symmetry": "Bu (⊥ b)", "relative_intensity": 99, "raman_active": false, "kinetic_energy": "O 97%", "motion": "stretches W–O antisymmetrically"}, {"frequency_cm-1": 583, "symmetry": "Bu (⊥ b)", "relative_intensity": 97, "raman_active": false, "kinetic_energy": "O 97%", "motion": "stretches W–O antisymmetrically"}, {"frequency_cm-1": 589, "symmetry": "Bg", "relative_intensity": null, "raman_active": true, "kinetic_energy": "O 100%", "motion": "stretches W–O antisymmetrically"}, {"frequency_cm-1": 590, "symmetry": "Ag", "relative_intensity": null, "raman_active": true, "kinetic_energy": "O 100%", "motion": "stretches W–O antisymmetrically"}, {"frequency_cm-1": 830, "symmetry": "Ag", "relative_intensity": null, "raman_active": true, "kinetic_energy": "O 100%", "motion": "stretches W–O symmetrically"}]}, "structure": {"cell": {"a": 10.282, "b": 5.933, "c": 5.962, "beta": 125.35}, "sites": [["Ba", "4i", 0.2498, 0, 0.7487], ["Ca", "2a", 0, 0, 0], ["W", "2d", 0, 0.5, 0.5], ["O", "4i", 0.272, 0, 0.2342], ["O", "8j", 0.0195, 0.2708, 0.2922]], "relaxed_in": "r²SCAN", "starting_structure": "a calculated one from the Materials Project"}, "measured": ["The measured highest Raman-active phonon that isn't an LO mode is 834 cm⁻¹, by Raman spectroscopy, on a polycrystal, for the crystal whose published structure has space group I4/m (Andrews et al., Dalton Transactions, 2015).", "A measured frequency includes anharmonicity, which a harmonic one leaves out, and a mode that the measurement doesn't see can lie higher."], "ground_state": {"method": "r²SCAN", "program": "dft", "energy_above_hull_meV_per_atom": 0, "magnetic_order": "none"}, "notes_on_the_results": {"notes": ["The second strongest line, at 577 cm⁻¹, is 100% as strong as the strongest, so a small error could make them change places.", "The Born charges, as means over directions and each element's atoms, are 2.74 for Ba, 3.12 for Ca, 6.96 for W and −2.60 for O. A line's dipole needn't follow from the mean Born charges, since their principal values run from −4.10 to −1.81 for O.", "The lowest vibration at Γ, at 24 cm⁻¹, is too near zero to tell whether the crystal would distort."]}, "run_times": {"this_property": ["r²SCAN DFPT Γ-point phonons, permittivity and Born charges with their ground state (10 atoms, 4×4×4 k-mesh, further k-points of its own for the field's response): 20 s on 16 vCPUs (AMD EPYC)."]}}